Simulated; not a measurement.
{"formula": "Mg2IrAg2", "space_group": "I4/mmm", "property": "phonon-limited electrical resistivity", "method": {"name": "Harmonic phonons and their coupling to the electrons by linear response in PBEsol, with spin–orbit coupling, and then the Boltzmann equation, whose result our own script scales to the converged plasma energy", "program": "dft", "known_error": "In our tests on 16 heavy metals it gave 0.6 to 1.3 times the measured resistivities, and typically 0.85 times."}, "notes": ["The mesh of phonons stands for a supercell 14 Å wide. The electrons' smearing of 0.4 eV, with which the phonons were calculated, can hide a weak charge-density wave. For the sums over the Fermi surface, the phonons and their coupling were interpolated onto a much denser mesh.", "The resistivity that is given without an axis is the inverse of the conductivity's mean over directions, the mean free path is a mean too, and the plasma energy a root mean square.", "In our tests on 19 superconductors, which were without spin–orbit coupling, λ in PBEsol missed the value inferred from experiment by a factor of 1.4 on average.", "It's in PBEsol since we don't run r²SCAN's linear response with spin–orbit coupling."], "caution": "Some of these results are doubtful; see the notes after them.", "structure": {"cell": {"a": 3.17, "c": 16.371}, "sites": [["Mg", "4e", 0, 0, 0.4112], ["Ir", "2a", 0, 0, 0], ["Ag", "4e", 0, 0, 0.1954]], "relaxed_in": "r²SCAN", "starting_structure": "a guess, made by putting other elements into another crystal's structure, and relaxing or resizing it with learned potentials"}, "values": {"resistivity_300K_microohm_cm": 7.9, "resistivity_by_axis_300K_microohm_cm": {"a": 7.9, "c": 8.1}, "resistivity_rise_300K_percent_per_K": 0.35, "resistivity_77K_microohm_cm": 1.6, "resistivity_of_8nm_wire_along_best_of_three_axes_300K_microohm_cm": 23, "current_weighted_mean_free_path_300K_nm": 18, "drude_lifetime_300K_fs": 19, "electronic_thermal_conductivity_by_wiedemann_franz_300K_W_per_m_K": 93, "plasma_energy_eV": 5.7, "plasma_energy_by_axis_eV": {"a": 5.7, "c": 5.9}, "root_mean_square_fermi_speed_1e6_m_per_s": 0.83, "states_of_both_spins_at_fermi_level_per_eV_per_atom": 0.3, "electron_phonon_coupling_lambda": 0.22, "transport_electron_phonon_coupling": 0.23, "phonon_energy_below_which_half_of_the_transport_coupling_lies_meV": 9.9, "phonon_energy_below_which_half_of_the_resistivity_at_77K_lies_meV": 8.0}, "ground_state": {"method": "r²SCAN", "program": "dft", "energy_above_hull_meV_per_atom": 4, "magnetic_order": "none"}, "notes_on_the_results": {"notes": ["The values aren't for the structure given, but for the one to which it relaxes again in PBEsol without spin–orbit coupling, where its volume is 1.9% smaller.", "In μΩ cm, the resistivity is 1207 times the transport coupling, λ_tr, over the square of the plasma energy in eV, times 0.97 for how fully 300 K excites the phonons, and times 0.98 for the rest: the current favours the states that scatter least, and the bands change within kT of the Fermi level. The rise with temperature and the value at 77 K are by Ziman's formula, which at 77 K lay 10 to 80% above the full Boltzmann equation in our tests.", "The wire is a square one along a, the best of three directions at right angles, whose walls scatter every electron diffusely. Wires in other directions may differ: in our two tests on cubic metals, they gave up to 7% more in NiAl, and about twice as much in ReO₃.", "The mean free path isn't scaled to the converged plasma energy, and its convergence with the mesh for the Fermi surface wasn't checked. With an eighth of the points on the mesh for the Fermi surface, the resistivity comes out within 1%, and the wire's differs by under 1%. The full mesh's density of states is within 3% of the converged one. The phonons' own mesh wasn't refined. The phonons were calculated directly at none of the wavevectors that would double the primitive cell, so an instability there could be missed."]}, "run_times": {"this_property": ["PBEsol single point, 2 runs (5 atoms): 6 s (100 k-points) and 8 s (1,024 k-points) on 4 vCPUs (Intel Xeon).", "PBEsol relaxation (5 atoms, 576 k-points, 6 steps): 10 s on 4 vCPUs (Intel Xeon).", "PBEsol+SOC DFPT electron–phonon coupling with its ground state, Boltzmann resistivity and Eliashberg equations (5 atoms, 200 k-points, 25-point q-mesh, 5,400-point fine k- and q-mesh): 75 min on 60 vCPUs (Intel Xeon).", "Together these used 75 vCPU-hours."]}}